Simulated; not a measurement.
{"formula": "BaTi4O9", "space_group": "Pmmn", "property": "core-level shift in X-ray photoemission", "of": {"line": "O 1s", "reference": "IrO₂, in space group 136"}, "method": {"name": "r²SCAN without spin–orbit coupling, with a core electron taken out of one atom in a supercell of 112 atoms, and the valence electrons relaxed (ΔSCF). Our own script subtracts the reference crystal's result", "program": "VASP 6.6.1, with our DFT code and pydefect 0.10.1 for a charged supercell's images", "known_error": "In our tests on 16 lines of oxides with a gap, 11 shifts were 0.4 to 1.5 eV above the measured ones, by 1.1 on average, and the others, which were Ti's and those of the narrow-gap Bi₂O₂Se, were up to 0.8 below them."}, "notes": ["The hole leaves the supercell charged. The screening part includes a correction of +0.33 eV for its periodic images, with the electrons' permittivity of 5.0 to 5.3 that our DFT code gives in r²SCAN.", "Counted from the valence band's top, as the known error's measurements of such crystals are too, a shift tells as much of that top as of the atom's charge. Counted from the Fermi level, as most spectra are, the line would lie higher by up to that top's real distance from the conduction band. The top is r²SCAN's, whose error differs between kinds of state, so a small shift between two crystals with unlike tops may be the functional's.", "The sites of O are numbered as the structure lists them, and a value without a site is the mean over its atoms.", "A positive shift is a higher binding energy than the reference's. The initial-state part is from the level's depth in the ground state, and the screening part is positive where the hole is screened less well than in the reference. Satellites, vibrations and surfaces are left out.", "The level's depth is from the crystal's own cell, and the screening part from two runs of the supercell with the same settings, with the hole and without. There the hole's atom is a species of its own, and the others may have softer PAW files.", "The reference was calculated at its measured structure.", "The remaining notes are on the crystal's structure and ground state.", "In a wide-gap oxide of Ti, V, Nb, Ta, Mo or W, the gap in r²SCAN is typically 0 to 15% below the measured edge of absorption, by our tests."], "structure": {"origin_choice": 2, "cell": {"a": 3.786, "b": 14.571, "c": 6.323}, "sites": [["Ba", "2a", 0.25, 0.25, 0.2118], ["Ti", "4e", 0.25, 0.538, 0.695], ["Ti", "4e", 0.25, 0.6284, 0.248], ["O", "2b", 0.25, 0.75, 0.1604], ["O", "4e", 0.25, 0.0104, 0.3485], ["O", "4e", 0.25, 0.0994, 0.7593], ["O", "4e", 0.25, 0.5956, 0.938], ["O", "4e", 0.25, 0.6511, 0.5431]], "relaxed_in": "r²SCAN", "starting_structure": "a calculated one from the Materials Project"}, "values": {"binding_energy_from_the_valence_band_top_eV": 527.61, "binding_energy_shift_eV": -2.39, "initial_state_part_eV": -3.54, "screening_part_eV": 1.16, "binding_energy_from_the_valence_band_top_by_site_eV": {"O1": 527.79, "O2": 527.91, "O3": 527.55, "O4": 527.48, "O5": 527.43}, "binding_energy_shift_by_site_eV": {"O1": -2.21, "O2": -2.09, "O3": -2.45, "O4": -2.52, "O5": -2.57}, "initial_state_part_by_site_eV": {"O1": -3.34, "O2": -3.34, "O3": -3.57, "O4": -3.67, "O5": -3.7}, "screening_part_by_site_eV": {"O1": 1.13, "O2": 1.25, "O3": 1.12, "O4": 1.15, "O5": 1.13}, "counted_from": "the valence band's top", "reference_counted_from": "the Fermi level"}, "ground_state": {"method": "r²SCAN", "program": "our DFT code", "energy_above_hull_meV_per_atom": 9, "magnetic_order": "none"}, "run_times": {"this_property": ["Our DFT code, r²SCAN DFPT permittivity and Born charges with their ground state (28 atoms, 24 k-points, 24-point k-mesh for the density and further k-points of its own for the field's response): 24 s on 16 vCPUs (AMD EPYC).", "pydefect, image-charge correction: 2 s on 4 vCPUs (Intel Xeon).", "Its runs, timed or not, include those on its reference."]}}